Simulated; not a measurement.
{"formula": "Ba4Ga4Al", "space_group": "P4_2/n", "property": "magnetic ground state among collinear orders", "method": {"name": "r²SCAN", "program": "dft", "known_error": "On metals with no moment on V to Ni or in an f shell in our tests, it told rightly whether a magnet has a net moment or is an antiferromagnet in 4 of 7, gave moments to 7 of 18 that have no magnetic order, and made weak magnets' moments several times too large. Its competing phases and elements may have used any of our builds. Put on one zero, their energies agreed within 0.13 meV per atom in nine of ten, but about one magnetic run in fifty ended in another state."}, "notes": ["The moments are spins alone, and a site's is that within a sphere whose radius is about 0.4 of its atom's shortest bond."], "caution": "Some of these results are doubtful; see the notes after them.", "values": {"magnetic_order": "antiferromagnetic", "kind_of_order_is_decided_in_this_method": true, "net_moment_μB_per_formula_unit": 0.0, "site_moments_μB": {"Ba": [0.07, -0.07, 0.01, -0.01], "Ga": [0.01, -0.01, 0.0]}, "list_of_orders": [{"order": "the ground state's order (spins opposed in all of the Ba–Ba pairs at 6.53 Å)", "energy_meV_per_magnetic_atom": -12.3}, {"order": "spins opposed in all of the Ba–Ba pairs at 3.70 Å, none at 4.81 Å and none at 6.53 Å", "energy_meV_per_magnetic_atom": -11.9}, {"order": "spins opposed in all of the Ga–Ga pairs at 2.63 Å, none of the Ba–Ba pairs at 3.70 Å, all at 4.81 Å and none at 6.53 Å", "energy_meV_per_magnetic_atom": -9.1}, {"order": "parallel spins", "energy_meV_per_magnetic_atom": 0}]}, "structure": {"origin_choice": 2, "cell": {"a": 10.223, "c": 5.874}, "sites": [["Ba", "8g", 0.0545, 0.6542, 0.635], ["Ga", "8g", 0.1097, 0.2905, 0.8835], ["Al", "2a", 0.25, 0.25, 0.25]], "relaxed_in": "r²SCAN", "starting_structure": "a calculated one from the Alexandria database"}, "ground_state": {"method": "r²SCAN", "program": "dft", "energy_above_hull_meV_per_atom": 103}, "notes_on_the_results": {"notes": ["By their coarse meshes of k-points, the list's energies can be several meV off.", "Spins are parallel out to 5.87 Å, and opposed in all of the Ba–Ba pairs at 6.53 Å and in none at 7.37 Å. Each spin is spread over several atoms or lies between them. The spin density's absolute value adds up to 1.24 μB per formula unit, and the moments within atomic spheres, without their signs, to 0.18. The state that counts as parallel spins has a net moment of 1.23 μB per formula unit. DFT often gives a metal weak moments that the real one lacks, so this one's may not be real.", "This is the lowest state found from 19 collinear starts. The list's distances and energies, per magnetic atom, are from rougher runs with fewer k-points, on the structure relaxed from parallel spins. With the full k-points, and relaxed only where that promised a gain, this state lies 9.4 meV per magnetic atom below parallel spins. Relaxing this order promised next to no gain, so its structure is the one to which the parallel start relaxed. Most of the moment lies outside the spheres of the atoms that count as magnetic, so these energies aren't couplings between those atoms' spins. The list leaves out the starts that lost their opposed spins, or that were compared only on other k-points, and some higher states. On the structure relaxed from parallel spins, this order lies 9.4 meV per magnetic atom below them with the full k-points, and 9.4 below them with a finer mesh. The atoms that count as magnetic here are half of the Ba."]}}